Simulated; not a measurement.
{"formula": "CaPdIrO6", "space_group": "P-31c", "property": "orbital make-up of the electronic states", "method": {"name": "r²SCAN, with Löwdin's projections of the states", "program": "our DFT code", "known_error": "In our tests on 61 crystals, our DFT code and VASP agreed within 0.05 eV on a centre and 1 point on a share nine times in ten, but another choice of orbitals often changes a share by 10 to 60% of itself, and typically moves a centre by 0.1 eV, or by 0.3 for an early metal's d and 0.7 for a metal's p."}, "notes": ["Our DFT code projects the states on free atoms' orbitals, made orthogonal by Löwdin's method, and our own script averages over energy, so counts and shares are approximate.", "A shell's centre is the mean energy of the middle 80% of its filled states, over all its element's atoms, and its marks are the means around their 10% and 90% points. Its count includes its share of the bonds, so a formally empty shell has one too.", "What a shell has below the lowest energy that is counted, as in the 2s bands of N, O and F, is left out, so its count can be short.", "Energies are from the valence-band top, and states are counted down to −12 eV. A shell may have gaps between its marks, so its centre is a mean and needn't be a level. Weight in a distant band can pull a mark far out, and the centre too.", "The shares of the highest filled and the lowest empty state are means over any states that are degenerate with them. Those within 0.3 eV can differ, since a flatter band nearby can outweigh that state.", "The rest of the states lies in shells that aren't named, such as most elements' outer s, or in no orbital, as between the atoms. Most metals' empty p shells aren't projected on, so their neighbours' counts and shares take in part of that weight.", "The empty d shell of Ca is projected on for the shares, and not for the counts.", "The d shell of Ca is wide enough to take in part of the neighbours' states, so its weight in the filled states can be too high.", "These states are calculated without spin–orbit coupling, which would split Ir 5d.", "The remaining notes are on the crystal's structure and ground state.", "The magnetic orders were compared without spin–orbit coupling, which is strong on Ir, and can change which is lowest.", "r²SCAN can choose the wrong magnetic order, or give one to a crystal that really has none."], "caution": "The crystal's structure or ground state is in some doubt; see the notes after the results.", "values": {"filled_shells": {"Pd 4d": {"electrons_per_atom": 7.8, "centre_eV": -4.01, "lower_mark_eV": -6.7, "upper_mark_eV": -0.9}, "Ir 5d": {"electrons_per_atom": 6.1, "centre_eV": -4.86, "lower_mark_eV": -6.9, "upper_mark_eV": -0.5}, "O 2p": {"electrons_per_atom": 4.9, "centre_eV": -3.26, "lower_mark_eV": -6.4, "upper_mark_eV": -0.7}}, "shares_within_0.3_eV_of_the_valence_band_top_percent": {"O 2p": 62, "Ir 5d": 26, "Pd 4d": 9, "Ca 3d": 1, "the rest": 2}, "shares_within_0.3_eV_of_the_conduction_band_bottom_percent": {"O 2p": 46, "Ir 5d": 42, "Pd 4d": 6, "Ca 3d": 2, "the rest": 4}, "shares_of_the_highest_filled_state_percent": {"O 2p": 62, "Ir 5d": 25, "Pd 4d": 9, "Ca 3d": 1, "the rest": 2}, "shares_of_the_lowest_empty_state_percent": {"Ir 5d": 47, "O 2p": 41, "Pd 4d": 3, "Ca 3d": 2, "the rest": 6}}, "structure": {"cell": {"a": 5.168, "c": 9.963}, "sites": [["Ca", "2b", 0, 0, 0], ["Pd", "2c", "1/3", "2/3", 0.25], ["Ir", "2d", "2/3", "1/3", 0.25], ["O", "12i", 0.0092, 0.3691, 0.6434]], "relaxed_in": "r²SCAN", "starting_structure": "a calculated one from the Alexandria database"}, "ground_state": {"method": "r²SCAN", "program": "our DFT code", "energy_above_hull_meV_per_atom": 14, "magnetic_order": "antiferromagnetic"}, "notes_on_the_results": {"notes": ["The remaining notes are on the crystal's structure and ground state.", "Without a U, the gap in r²SCAN of a compound with moments on an open d shell can be several times too narrow."]}, "run_times": {"this_property": ["Our DFT code, r²SCAN single point with density of states, 2 runs (18 atoms, 147 k-points, 1,014-point k-mesh for the density of states, spin-polarised): 67 to 72 s each on 16 vCPUs (AMD EPYC).", "Of these, the runs added for the analysis of the shells (methods run: r²SCAN) used 18 vCPU-minutes.", "Of these, the runs added for the analysis of the band edges (methods run: r²SCAN) used 19 vCPU-minutes.", "A calculation may also rest on runs that weren't added for it."]}}